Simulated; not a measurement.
{"formula": "V5W2Fe", "space_group": "I4/mmm", "property": "relaxed structure and formation energy", "method": {"name": "r²SCAN", "program": "dft", "known_error": "On magnetic metals in our tests, it missed measured formation enthalpies by 0.08 eV per atom and volumes by 2% on average. Its competing phases and elements may have used any of our builds. Put on one zero, their energies agreed within 0.13 meV per atom in nine of ten, but about one magnetic run in fifty ended in another state."}, "notes": ["A learned potential took the relaxation's first steps, and DFT finished it. No distortion of lower symmetry was looked for, except any that an order of spins or orbitals brings, so the crystal may be unstable against one.", "The values with spin–orbit coupling rest on a further run, with no atom moved and the spins started along c. All the others leave it out.", "The hull is built from a list of measured and predicted phases of these elements, in the same method. Most of those were relaxed by a learned potential and then loosely by DFT, which in a few left the potential's cell as it was.", "In our tests the cohesive energies of 22 transition metals missed by 0.4 eV per atom on average, and a compound carries its elements' errors in proportion.", "The states at the Fermi level are averaged over about 0.1 eV.", "A label such as V1 counts that element's sites, in the structure's order.", "The formation energy is relative to bcc V, bcc W and ferromagnetic bcc Fe.", "Our list of phases has no other structure of this formula, so none was compared.", "r²SCAN puts the magnetic metals Cr, Fe and Co too low in energy beside many of their compounds, so one that has been made can seem unstable, most of all where that element is among its competing phases. In our tests, the formation energies of CoSb, Co₂P, Zr₂Co, HfCo₂, FeGe, FeSi and Cr₃Si lay about 0.1 to 0.2 eV per atom above measured ones, but those of Pt's alloys with Cr or Fe (CrPt₃, FePt, FePt₃ and Fe₃Pt) lay about as far below.", "r²SCAN can give a metal moments that are too large, or that the real one lacks, and can choose the wrong order."], "structure": {"cell": {"a": 4.271, "c": 12.04}, "sites": [["V", "2a", 0, 0, 0], ["V", "8g", 0, 0.5, 0.1224], ["W", "4e", 0, 0, 0.2478], ["Fe", "2b", 0, 0, 0.5]], "relaxed_in": "r²SCAN", "before_relaxation": {"source": "a calculated one from the Alexandria database", "space_group": "I4/mmm", "cell": {"a": 4.267, "c": 11.986}, "sites": [["V", "2a", 0, 0, 0], ["V", "8g", 0, 0.5, 0.1204], ["W", "4e", 0, 0, 0.2482], ["Fe", "2b", 0, 0, 0.5]]}}, "values": {"formation_energy_eV_per_atom": -0.047, "energy_above_hull_meV_per_atom": 37, "cohesive_energy_eV_per_atom": 5.54, "band_gap_eV": 0.0, "states_at_fermi_level_per_eV_per_atom": 0.71, "unenhanced_sommerfeld_coefficient_mJ_per_K2_per_mol_of_atoms": 1.66, "density_g_per_cm3": 10.26, "volume_Å3_per_atom": 13.72, "magnetic_order": "antiferromagnetic", "kind_of_order_is_decided_in_this_method": true, "net_moment_μB_per_formula_unit": 0.0, "formation_energy_with_spin_orbit_eV_per_atom": -0.041, "band_gap_with_spin_orbit_eV": 0.0, "states_at_fermi_level_with_spin_orbit_per_eV_per_atom": 0.7, "dimensions_of_bonding": 3, "is_polar": false, "nearest_neighbours_Å": {"V–Fe": 2.59, "V–V": 2.59, "V–W": 2.62}, "neighbours": {"V1": "8 V at 2.59 Å, 2 W at 2.98 Å and 4 Fe at 3.02 Å", "V2": "8 V (2 at 2.59 and 6 at 2.95 to 3.07 Å), 2 Fe at 2.59 Å and 4 W (2 at 2.62 and 2 at 2.65 Å)", "W": "9 V (4 at 2.62, 4 at 2.65 and 1 at 2.98 Å), 4 W at 3.02 Å and 1 Fe at 3.04 Å", "Fe": "12 V (8 at 2.59 and 4 at 3.02 Å) and 2 W at 3.04 Å"}, "lowest_mixture_of_other_formulas": [{"formula": "V3Fe", "space_group": "P4/mmm", "share_of_atoms": 0.5, "formation_energy_eV_per_atom": -0.085, "structure_is_by_analogy": true}, {"formula": "VW", "space_group": "Imma", "share_of_atoms": 0.5, "formation_energy_eV_per_atom": -0.083, "structure_is_from": "OQMD"}], "energy_above_that_mixture_meV_per_atom": 37}, "run_times": {"relaxation_and_ground_state": ["The learned potential PET-OMat, first guess at the structure, which DFT may not use (8 atoms): 8 s on 4 vCPUs (AMD EPYC).", "r²SCAN single point, 2 runs (8 atoms, spin-polarised): 26 s (100 k-points) and 45 s (400 k-points, light settings) on 4 vCPUs (AMD EPYC).", "r²SCAN relaxation, 3 runs (spin-polarised): from 15 s (8 atoms, 400 k-points, 6 steps) to 17 s (16 atoms, 196 k-points, 6 steps) on 16 vCPUs (AMD EPYC), summing to 47 s.", "r²SCAN single point, 25 runs: from 7 s (8 atoms, 400 k-points, light settings) to 33 s (16 atoms, 196 k-points, spin-polarised, light settings) on 4 vCPUs (AMD EPYC), summing to 8.1 min.", "r²SCAN single point, 12 runs (16 atoms, spin-polarised): from 16 s (432 k-points) to 40 s (288 k-points, light settings) on 16 vCPUs (AMD EPYC), summing to 4.6 min.", "r²SCAN single point with band energies (16 atoms, 432 k-points, bands at 121 k-points, spin-polarised): 34 s on 16 vCPUs (AMD EPYC).", "r²SCAN single point with density of states (16 atoms, 147 k-points, 1,176-point k-mesh for the density of states, spin-polarised): 29 s on 16 vCPUs (AMD EPYC).", "r²SCAN+SOC single point with density of states (16 atoms, 147 k-points, 1,176-point k-mesh for the density of states): 70 s on 16 vCPUs (AMD EPYC).", "Together these used 2.7 vCPU-hours."]}}